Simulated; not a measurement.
{"formula": "Rb3U3NpS8", "space_group": "R-3m", "property": "Bader charges", "method": {"name": "r²SCAN+rVV10, with Bader's analysis of the density", "program": "our DFT code", "known_error": "In our tests on over 100 crystals, our DFT code's and VASP's mean charges of an element differed by 0.01 e in the median, and by about 0.3 e at most, in perchlorates, where our DFT code's match a calculation with all the electrons."}, "notes": ["A Bader charge is not an oxidation state: in a salt it's usually smaller, and in an alloy it also counts how the atoms share the space.", "Our own script averages the atoms' charges, and gives any maximum of the density on a bond between two like atoms of a non-metal or metalloid to those atoms.", "Electrons between the atoms, as in an electride, count as an atom's unless the density has a maximum there.", "The values leave out spin–orbit coupling.", "The remaining notes are on the crystal's structure and ground state.", "A partly filled 5f shell has several states in r²SCAN, and a calculation can end in one that is up to 0.1 eV per atom above the lowest, with another gap and another ranking of the magnetic orders.", "The ground state's moments on uranium and neptunium are the spins alone, without the orbital moments that spin–orbit coupling brings. The real moments on uranium and neptunium, and their order, may be quite different, or they may vanish.", "r²SCAN puts the filled 5f levels of uranium and neptunium too high and the empty ones too low, which can close a gap, and then makes its magnetic order unreliable.", "r²SCAN+rVV10 can give a metal moments that are too large, or that the real one lacks, and can choose the wrong order."], "caution": "The crystal's structure or ground state is in some doubt; see the notes after the results.", "structure": {"cell": {"a": 8.209, "c": 23.037}, "sites": [["Rb", "9d", 0.5, 0, 0.5], ["U", "9e", 0.5, 0, 0], ["Np", "3a", 0, 0, 0], ["S", "6c", 0, 0, 0.2683], ["S", "18h", 0.1654, 0.8346, 0.6029]], "relaxed_in": "r²SCAN+rVV10", "starting_structure": "a calculated one from the Alexandria database"}, "values": {"mean_charges_e": {"Rb": 0.81, "U": 1.99, "Np": 1.88, "S": -1.28}, "mean_basin_volumes_Å3": {"Rb": 28.5, "U": 21.1, "Np": 20.9, "S": 33.0}}, "ground_state": {"method": "r²SCAN+rVV10", "program": "our DFT code", "energy_above_hull_meV_per_atom": 8, "magnetic_order": "ferromagnetic", "kind_of_order_is_decided_in_this_method": false}, "notes_on_the_results": {"notes": ["The basins leave out 3% of the cell, where the density is under 0.001 electrons per bohr³.", "The remaining notes are on the crystal's structure and ground state.", "The magnetic order is undecided, since the lowest states are too close to rank with confidence.", "Spin–orbit coupling takes the ground state's density of states at the Fermi level from 0.24 to 0.49 per eV per atom."]}, "run_times": {"this_property": ["Our DFT code, r²SCAN+rVV10 single point with Bader charges (15 atoms, 256 k-points, spin-polarised): 4.6 min on 16 vCPUs (Intel Xeon)."]}}